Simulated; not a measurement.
{"formula": "CoSc2IrO8", "space_group": "Cmmm", "property": "electric field gradients and quadrupole couplings", "method": {"name": "r²SCAN+U (U = 2.3 eV on Co)", "program": "dft", "known_error": "These runs use the DFT code's usual PAW data, as the ground state did."}, "notes": ["The gradients are for atoms at rest. Vzz is the tensor's principal value of largest size. A coupling is the size of eQVzz/h, for the isotope's tabulated quadrupole moment Q (Stone, IAEA, INDC(NDS)-0833, 2021). A site's number counts its element's sites in the structure's order.", "Spin–orbit coupling is left out, which can move the gradients at and beside Ir. In our tests it moved some heavy elements' by next to nothing, and Bi's in Bi₂Se₃ by over half.", "The gradients are those of the magnetic state, whose order, uneven filling of the orbitals or slight distortion can give a site a gradient or an asymmetry that the structure's symmetry forbids. Where it makes a site's atoms differ, the largest is given. An NQR line leaves out the hyperfine field of that order, which would split it.", "The gradient at Ir depends on how its open d shell is filled, which spin–orbit coupling, left out here, can change. In our tests on four salts of Fe with nearly degenerate d orbitals, the splittings were mostly 1.6 to 3 times too large.", "The remaining notes are on the crystal's structure and ground state.", "The magnetic orders were compared without spin–orbit coupling, which is strong on Ir, and can change which is lowest.", "r²SCAN+U can choose the wrong magnetic order, or give one to a crystal that really has none."], "caution": "Some of these results are doubtful; see the notes after them.", "structure": {"cell": {"a": 6.407, "b": 6.72, "c": 6.303}, "sites": [["Co", "2a", 0, 0, 0], ["Sc", "4l", 0, 0.5, 0.2433], ["Ir", "2d", 0, 0, 0.5], ["O", "4g", 0.2845, 0, 0], ["O", "4h", 0.2931, 0, 0.5], ["O", "8n", 0, 0.1867, 0.2738]], "relaxed_in": "r²SCAN+U (U = 2.3 eV on Co)", "starting_structure": "a calculated one from the Alexandria database"}, "values": {"sites": {"Co": {"Vzz_1e21_V_per_m2": 5.13, "asymmetry": 0.77, "isotope": "59Co", "quadrupole_coupling_size_MHz": 52.1, "highest_NQR_line_MHz": 10.4}, "Sc": {"Vzz_1e21_V_per_m2": -1.87, "asymmetry": 0.47, "isotope": "45Sc", "quadrupole_coupling_size_MHz": 9.93, "highest_NQR_line_MHz": 2.08}, "Ir": {"Vzz_1e21_V_per_m2": -16.2, "asymmetry": 0.48, "Vzz_axis": "along c", "isotope": "191Ir", "quadrupole_coupling_size_MHz": 319, "highest_NQR_line_MHz": 165}, "O1": {"Vzz_1e21_V_per_m2": 5.09, "asymmetry": 0.04, "isotope": "17O", "quadrupole_coupling_size_MHz": 3.15, "highest_NQR_line_MHz": 0.945}, "O2": {"Vzz_1e21_V_per_m2": 6.42, "asymmetry": 0.55, "isotope": "17O", "quadrupole_coupling_size_MHz": 3.97, "highest_NQR_line_MHz": 1.13}, "O3": {"Vzz_1e21_V_per_m2": 5.16, "asymmetry": 0.28, "isotope": "17O", "quadrupole_coupling_size_MHz": 3.2, "highest_NQR_line_MHz": 0.945}}}, "ground_state": {"method": "r²SCAN+U", "program": "dft", "energy_above_hull_meV_per_atom": 95, "magnetic_order": "ferrimagnetic"}, "notes_on_the_results": {"notes": ["By Löwdin's projections in the DFT code, Ir's d orbitals hold 6.45 electrons, and dxy + dx²−y² − (dxz + dyz)/2 − dz² is −0.05, with z along the axis of Vzz. These counts move charge from anions to cations, so they compare only between sites with like neighbours, and to about 0.03 electron. A positive imbalance makes Vzz more positive, but uneven p orbitals, which aren't counted, often outweigh it.", "The gradient at Ir is less sure than the known error says.", "At Co, Sc, O1, O2 and O3, a coarser mesh of k-points may change the gradient by up to a quarter, or by 0.04 × 10²¹ V/m² where it is small.", "The remaining notes are on the crystal's structure and ground state.", "The electrons with a U may settle in several states, and this is the lowest that a search found in this cell.", "The crystal comes out as a metal with its U, which suits insulators: a U favours moments, and an order of charges or orbitals that would open a gap can be missed."]}, "run_times": {"this_property": ["r²SCAN+U single point with electric field gradients (12 atoms, 1,372 k-points, spin-polarised): 3.9 min on 4 vCPUs (Intel Xeon).", "r²SCAN+U single point with electric field gradients on a coarser k-mesh as a check (12 atoms, 640 k-points, spin-polarised): 65 s on 4 vCPUs (Intel Xeon).", "r²SCAN+U single point (12 atoms, 640 k-points, spin-polarised): 35 s on 16 vCPUs (AMD EPYC).", "Together these used 29 vCPU-minutes."]}}